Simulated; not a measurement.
{"formula": "La2NiPtP2", "space_group": "P-6m2", "property": "electron–phonon coupling and superconductivity", "method": {"name": "An attempt at harmonic phonons and their coupling to the electrons by linear response in PBEsol, with spin–orbit coupling", "program": "dft", "known_error": "In our tests on 11 heavy superconductors it gave 0.4 to 3.4 times the measured transition temperatures, and typically 0.8 times."}, "notes": ["The second relaxation has no spin–orbit coupling.", "It's in PBEsol since we don't run r²SCAN's linear response with spin–orbit coupling."], "values": {"electron_phonon_coupling_lambda": null, "superconducting_temperature_K": null}, "structure": {"cell": {"a": 4.122, "c": 8.273}, "sites": [["La", "2g", 0, 0, 0.2424], ["Ni", "1c", "1/3", "2/3", 0], ["Pt", "1f", "2/3", "1/3", 0.5], ["P", "1d", "1/3", "2/3", 0.5], ["P", "1e", "2/3", "1/3", 0]], "relaxed_in": "r²SCAN", "starting_structure": "a calculated one from the Open Quantum Materials Database"}, "ground_state": {"method": "r²SCAN", "program": "dft", "energy_above_hull_meV_per_atom": 17, "magnetic_order": "none"}, "notes_on_the_results": {"notes": ["No value is given. In PBEsol it has an imaginary harmonic phonon, of 4.9i meV at Γ. The crystal may distort, or be held by its atoms' own motion, or the functional may be wrong. A mode this small can also come from too few k-points. In that phonon, P has 81% of the atoms' mean square displacement and Pt 15%. That displacement is 100% along c. Of the mean square motion between P and its nearest neighbours (Pt and Ni), nearly all is across the bonds. For the linear response, the crystal was first relaxed again in PBEsol, where its volume is 3.1% smaller."]}, "run_times": {"this_property": ["PBEsol single point, 2 runs (6 atoms): 5 s (108 k-points) and 12 s (864 k-points) on 4 vCPUs (Intel Xeon).", "PBEsol relaxation, 2 runs (6 atoms, 5 steps): 19 s (405 k-points) and 23 s (864 k-points) on 4 vCPUs (Intel Xeon).", "PBEsol+SOC DFPT electron–phonon coupling with its ground state, Boltzmann resistivity and Eliashberg equations, stopped early after an imaginary phonon (6 atoms, 486 k-points, 18-point q-mesh): 5.5 min on 60 vCPUs (Intel Xeon).", "Together these used 5.5 vCPU-hours."]}}